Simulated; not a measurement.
{"series": "Ions by the loss of Cl from OsOₙCl2, in the gas", "what_changes": "the number of O ligands, n", "about": "These values are gathered from the members' own records, and the series may have further members that aren't given here. A pair of members is compared in the methods that have both. The methods disagree on it if two put it in opposite orders, each by more than any stated margin, and it's otherwise too close to tell if one is within that margin. Signs are counted likewise. A percentage is null where the mean size is within the margin. Agreement between methods doesn't show that they're right.", "quantities": [{"quantity": "the threshold at 0 K of dissociative attachment, with the electron on what is lost, in eV", "methods_and_checks": ["A threshold is the least energy that an electron has to bring for the parts at rest, with no barrier or resonance calculated, and a negative one means that the step gives out energy. Single points in PySCF, in a triple-zeta basis with diffuse functions (quadruple zeta for CCSD(T)), on ωB97X-D3(BJ) structures, with a shared spin–orbit shift and, unless the value is vertical, zero-point energy. A member may never have been made. Each ion has the lowest form that any start reached. Other isomers weren't searched for, and may lie lower. Thresholds of attachment aren't checked against measurements."], "members": [{"member": "e⁻ + OsOCl2 → OsOCl + Cl⁻", "note": "The spin–orbit shift, which is only rough for a transition metal's ions, is 0.35 eV for this value.", "ωB97M-V": 0.13, "PBE0-D3(BJ)": 0.27, "r²SCAN-D4": 0.26, "B2GP-PLYP-D3(BJ)": 0.29, "CCSD(T)": 0.14}, {"member": "e⁻ + OsO2Cl2 → OsO2Cl + Cl⁻", "ωB97M-V": -1.14, "PBE0-D3(BJ)": -0.97, "r²SCAN-D4": -0.96, "B2GP-PLYP-D3(BJ)": -0.94, "CCSD(T)": -1.06}], "agreement": {"margin": 0.05, "all methods": {"on_each_member's_sign": {"agree": 2, "disagree": 0}, "on_each_pair's_order": {"agree": 1, "disagree": 0}}, "PBE0-D3(BJ) against ωB97M-V": {"on_each_member's_sign": {"agree": 2, "disagree": 0}, "on_each_pair's_order": {"agree": 1, "disagree": 0}, "mean_difference": 0.155, "mean_absolute_difference_as_percent_of_the_mean_size": 24.4, "mean_absolute_difference_in_changes_between_members_as_percent_of_their_mean_size": 2.4}, "r²SCAN-D4 against ωB97M-V": {"on_each_member's_sign": {"agree": 2, "disagree": 0}, "on_each_pair's_order": {"agree": 1, "disagree": 0}, "mean_difference": 0.155, "mean_absolute_difference_as_percent_of_the_mean_size": 24.4, "mean_absolute_difference_in_changes_between_members_as_percent_of_their_mean_size": 3.9}, "B2GP-PLYP-D3(BJ) against ωB97M-V": {"on_each_member's_sign": {"agree": 2, "disagree": 0}, "on_each_pair's_order": {"agree": 1, "disagree": 0}, "mean_difference": 0.18, "mean_absolute_difference_as_percent_of_the_mean_size": 28.3, "mean_absolute_difference_in_changes_between_members_as_percent_of_their_mean_size": 3.1}, "CCSD(T) against ωB97M-V": {"on_each_member's_sign": {"agree": 2, "disagree": 0}, "on_each_pair's_order": {"agree": 1, "disagree": 0}, "mean_difference": 0.045, "mean_absolute_difference_as_percent_of_the_mean_size": 7.1, "mean_absolute_difference_in_changes_between_members_as_percent_of_their_mean_size": 5.5}}}, {"quantity": "the threshold at 0 K of dissociative ionisation, in eV", "methods_and_checks": ["A threshold is the least energy that an electron has to bring for the parts at rest, with no barrier or resonance calculated, and a negative one means that the step gives out energy. Single points in PySCF, in a triple-zeta basis with diffuse functions (quadruple zeta for CCSD(T)), on ωB97X-D3(BJ) structures, with a shared spin–orbit shift and, unless the value is vertical, zero-point energy. A member may never have been made. Each ion has the lowest form that any start reached. Other isomers weren't searched for, and may lie lower. The check that follows covers only the members that are marked as within it. On 16 measured thresholds of dissociative ionisation (of halomethanes, three hydrides and three carbonyls), ωB97M-V is off by a mean of 0.25 eV (2.1%), which passes the limit of 3% that was set beforehand, as do its trends."], "members": [{"member": "e⁻ + OsOCl2 → OsOCl⁺ + Cl + 2 e⁻", "note": "The methods disagree on the spin of OsOCl⁺: the singlet is lower in B2GP-PLYP-D3(BJ), by up to 0.04 eV. The relaxed OsOCl⁺ is taken as the triplet in every method.", "ωB97M-V": 13.12, "PBE0-D3(BJ)": 13.07, "r²SCAN-D4": 12.99, "B2GP-PLYP-D3(BJ)": 13.18, "CCSD(T)": 13.05}, {"member": "e⁻ + OsO2Cl2 → OsO2Cl⁺ + Cl + 2 e⁻", "ωB97M-V": 12.44, "PBE0-D3(BJ)": 12.47, "r²SCAN-D4": 12.4, "B2GP-PLYP-D3(BJ)": 12.22, "CCSD(T)": 12.24}], "agreement": {"margin": 0.05, "all methods": {"on_each_member's_sign": {"agree": 2, "disagree": 0}, "on_each_pair's_order": {"agree": 1, "disagree": 0}}, "PBE0-D3(BJ) against ωB97M-V": {"on_each_member's_sign": {"agree": 2, "disagree": 0}, "on_each_pair's_order": {"agree": 1, "disagree": 0}, "mean_difference": -0.01, "mean_absolute_difference_as_percent_of_the_mean_size": 0.3, "mean_absolute_difference_in_changes_between_members_as_percent_of_their_mean_size": 11.8}, "r²SCAN-D4 against ωB97M-V": {"on_each_member's_sign": {"agree": 2, "disagree": 0}, "on_each_pair's_order": {"agree": 1, "disagree": 0}, "mean_difference": -0.085, "mean_absolute_difference_as_percent_of_the_mean_size": 0.7, "mean_absolute_difference_in_changes_between_members_as_percent_of_their_mean_size": 13.2}, "B2GP-PLYP-D3(BJ) against ωB97M-V": {"on_each_member's_sign": {"agree": 2, "disagree": 0}, "on_each_pair's_order": {"agree": 1, "disagree": 0}, "mean_difference": -0.08, "mean_absolute_difference_as_percent_of_the_mean_size": 1.1, "mean_absolute_difference_in_changes_between_members_as_percent_of_their_mean_size": 41.2}, "CCSD(T) against ωB97M-V": {"on_each_member's_sign": {"agree": 2, "disagree": 0}, "on_each_pair's_order": {"agree": 1, "disagree": 0}, "mean_difference": -0.135, "mean_absolute_difference_as_percent_of_the_mean_size": 1.1, "mean_absolute_difference_in_changes_between_members_as_percent_of_their_mean_size": 19.1}}}, {"quantity": "the threshold at 0 K of dissociative attachment, with the electron on what remains, in eV", "methods_and_checks": ["A threshold is the least energy that an electron has to bring for the parts at rest, with no barrier or resonance calculated, and a negative one means that the step gives out energy. Single points in PySCF, in a triple-zeta basis with diffuse functions (quadruple zeta for CCSD(T)), on ωB97X-D3(BJ) structures, with a shared spin–orbit shift and, unless the value is vertical, zero-point energy. A member may never have been made. Each ion has the lowest form that any start reached. Other isomers weren't searched for, and may lie lower. Thresholds of attachment aren't checked against measurements."], "members": [{"member": "e⁻ + OsOCl2 → OsOCl⁻ + Cl", "note": "In ωB97M-V, OsOCl⁻ is a mixture of spins (⟨S²⟩ is 0.23, against 0.00 for a pure singlet), and no energy is corrected for that.", "ωB97M-V": 1.43, "PBE0-D3(BJ)": 1.59, "r²SCAN-D4": 1.6, "B2GP-PLYP-D3(BJ)": 1.6, "CCSD(T)": 1.25}, {"member": "e⁻ + OsO2Cl2 → OsO2Cl⁻ + Cl", "ωB97M-V": -0.43, "PBE0-D3(BJ)": -0.16, "r²SCAN-D4": 0.11, "B2GP-PLYP-D3(BJ)": -0.09, "CCSD(T)": -0.36}], "agreement": {"margin": 0.05, "all methods": {"on_each_member's_sign": {"agree": 1, "disagree": 1}, "on_each_pair's_order": {"agree": 1, "disagree": 0}}, "PBE0-D3(BJ) against ωB97M-V": {"on_each_member's_sign": {"agree": 2, "disagree": 0}, "on_each_pair's_order": {"agree": 1, "disagree": 0}, "mean_difference": 0.215, "mean_absolute_difference_as_percent_of_the_mean_size": 23.1, "mean_absolute_difference_in_changes_between_members_as_percent_of_their_mean_size": 5.9}, "r²SCAN-D4 against ωB97M-V": {"on_each_member's_sign": {"agree": 1, "disagree": 1}, "on_each_pair's_order": {"agree": 1, "disagree": 0}, "mean_difference": 0.355, "mean_absolute_difference_as_percent_of_the_mean_size": 38.2, "mean_absolute_difference_in_changes_between_members_as_percent_of_their_mean_size": 19.9}, "B2GP-PLYP-D3(BJ) against ωB97M-V": {"on_each_member's_sign": {"agree": 2, "disagree": 0}, "on_each_pair's_order": {"agree": 1, "disagree": 0}, "mean_difference": 0.255, "mean_absolute_difference_as_percent_of_the_mean_size": 27.4, "mean_absolute_difference_in_changes_between_members_as_percent_of_their_mean_size": 9.1}, "CCSD(T) against ωB97M-V": {"on_each_member's_sign": {"agree": 2, "disagree": 0}, "on_each_pair's_order": {"agree": 1, "disagree": 0}, "mean_difference": -0.055, "mean_absolute_difference_as_percent_of_the_mean_size": 13.4, "mean_absolute_difference_in_changes_between_members_as_percent_of_their_mean_size": 13.4}}}]}